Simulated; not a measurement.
{"formula": "Nb4FeBi2", "space_group": "I4/mcm", "property": "magnetic ground state among collinear orders", "method": {"name": "r²SCAN", "program": "dft", "known_error": "On metals of V to Ni other than oxides and halides in our tests, it told rightly whether a magnet has a net moment or is an antiferromagnet in 82 of 96, made strong magnets' net moments 14% too large on average, and gave moments to 13 of 22 that have no magnetic order. Its competing phases and elements may have used any of our builds. Put on one zero, their energies agreed within 0.13 meV per atom in nine of ten, but about one magnetic run in fifty ended in another state."}, "notes": ["The moments are spins alone, and a site's is that within a sphere whose radius is about 0.4 of its atom's shortest bond.", "The values with spin–orbit coupling rest on a further run, with no atom moved and the spins started along c. All the others leave it out.", "r²SCAN puts the magnetic metals Cr, Fe and Co too low in energy beside many of their compounds, so one that has been made can seem unstable, most of all where that element is among its competing phases.", "Plain r²SCAN's moments in the antiferromagnetic metals that we tested were about right where the measured ones are large, but 1 to 2 μB too high where those are about 2 μB or less. Plain r²SCAN also gives moments, small or large, to many metals that have no magnetic order."], "caution": "Some of these results are doubtful; see the notes after them.", "values": {"magnetic_order": "antiferromagnetic", "kind_of_order_is_decided_in_this_method": true, "net_moment_μB_per_formula_unit": 0.0, "site_moments_μB": {"Fe": [2.45, -2.45]}, "with_spin_orbit": {"sizes_of_spin_moments_μB": {"Fe": 2.45}}, "without_it_on_the_same_k_points": {"sizes_of_spin_moments_μB": {"Fe": 2.45}}, "list_of_orders": [{"order": "the ground state's order (spins opposed in all of the Fe–Fe pairs at 2.42 Å and all at 7.61 Å)", "energy_meV_per_magnetic_atom": -19.2}, {"order": "parallel spins", "energy_meV_per_magnetic_atom": 0}, {"order": "spins opposed in none of the Fe–Fe pairs at 2.42 Å and half at 7.61 Å", "energy_meV_per_magnetic_atom": 7.9}, {"order": "spins opposed in none of the Fe–Fe pairs at 2.42 Å and all at 7.61 Å", "energy_meV_per_magnetic_atom": 15.2}]}, "structure": {"cell": {"a": 10.742, "c": 4.901}, "sites": [["Nb", "16k", 0.0844, 0.1993, 0], ["Fe", "4a", 0, 0, 0.25], ["Bi", "8h", 0.1398, 0.6398, 0]], "relaxed_in": "r²SCAN", "starting_structure": "a calculated one, made by putting other elements into a structure from the Materials Project or the Crystallography Open Database and relaxing it with the learned potential PET-OMat"}, "ground_state": {"method": "r²SCAN", "program": "dft", "energy_above_hull_meV_per_atom": 29}, "notes_on_the_results": {"notes": ["By their coarse meshes of k-points, the list's energies can be several meV off.", "Spins are opposed in all of the Fe–Fe pairs at 2.45 Å. The spins form alternating (101) layers, 2.2 Å apart.", "This is the lowest state found from 13 collinear starts. The list's distances and energies, per Fe, are from rougher runs with fewer k-points, on the structure relaxed from parallel spins. With the two compared states relaxed and with the full k-points, this state lies 29 meV per Fe below parallel spins. The list leaves out further states, from +16.9 up."]}}